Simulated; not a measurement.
{"fragment": "CH3C(C)CHC(CH3)CO", "formula": "C7H7O", "face": "Ru(0001)", "about": "Part of a network of reactions for the thermal atomic layer deposition of Ru on itself. The slab was cut from the crystal at rev-vdW-DF2's lattice (a = 2.711, c = 4.276 Å), and is 6.4 Å thick, with its lowest 50% of atoms held. In rev-vdW-DF2's tests of this slab with Cl, CO and an adatom, a finer k-mesh than the energies' moved an energy of adsorption by up to 0.01 eV (0.5%), a wider cell (where the site was the same) by 0.01 eV (0.6%), and more held layers by 0.07 eV (3.3%), where the percentages are of those energies' mean size.", "method": "Plane-wave PAW DFT. rev-vdW-DF2 made the structures and vibrations, from starts that learned potentials proposed, and r²SCAN+rVV10, optB88-vdW and RPBE are single points on those structures. optB88-vdW is close kin to rev-vdW-DF2, so their agreement shows little, and RPBE has no dispersion, so it binds large fragments too weakly. A star marks what is adsorbed. Each fragment is alone in its cell on a clean face, where a film that grows is crowded and rough. Energies are electronic, with no zero-point energy unless they say so. The slab is Ru64, with its lowest 32 atoms held, in a cell of 1.02 nm² by 25 Å, with a dipole correction. Its k-mesh is 2×2 shifted for structures and 3×3 shifted for energies, which are extrapolated from a Gaussian smearing of 0.2 eV. Each energy had a search for lower electronic states. rev-vdW-DF2's also tested for a magnet, and the other methods have spin only where it found one. Free molecules and solids were relaxed in rev-vdW-DF2 too, in cells and meshes of their own, and each method has one cutoff for them and the slab. Atoms count as bonded within 1.22 times the sum of their covalent radii plus 0.1 Å, and hollows of different stacking aren't told apart. Wavenumbers are with the slab held still, so by the reduced mass the stretch of a bond to one of its atoms is too low, by up to about half where that atom is much the lighter.", "search": "The learned potential PET-MAD relaxed 64 starts, which were made by docking it at random sites. It then tried 32 changes to the lowest. Another learned potential relaxed 96 more starts. DFT relaxed 4 of the proposed structures.", "known_errors": ["Against 9 binding energies of H, O and small molecules on Ru, Rh and Ir, derived from measurements, the mean absolute error was 0.33 eV (29% of the mean size) in rev-vdW-DF2, 0.49 (43%) in r²SCAN+rVV10, 0.33 (29%) in optB88-vdW and 0.29 (25%) in RPBE. In rev-vdW-DF2, all of them were too strong. RPBE's error is mostly that of NH₃ and two alkanes, which it binds too weakly or not at all. In rev-vdW-DF2, 7 differences between them of over 0.2 eV (0.61 on average) were 25% off, and 100% had the right sign. So rev-vdW-DF2 missed our pass mark (0.2 eV and 25%, with differences under 50% off and 85% right in sign). Trends between faces are barely tested. No measured case had a halogen, a precursor or a large ligand, or was on Mo or a compound.", "A random 75 early fragments were searched again, about three times as hard and from another seed. In rev-vdW-DF2 that found a state over 0.1 eV lower (3% of a mean formation energy) in 6 of them, by at most 0.8 eV. The larger ones among them had had about 50 to 65 starts on PET-MAD, where later ones have 112."], "first_starts_that_became_something_else_on_PET-MAD": {"cyclo[C(CH3)CH(CO)CCH2CH]*": 1, "cyclo[C(CH3)C(O)CC(CH3)CH]*": 1}, "formation_energy_eV": {"reaction": "7 CH4(g) + H2O(g) → CH3C(C)CHC(CH3)CO* + 11.5 H2(g)", "rev-vdW-DF2": 4.96, "r²SCAN+rVV10": 5.57, "optB88-vdW": 5.06, "RPBE": 7.83, "range": "2.87 eV, 49% of their mean size (0.61 eV without RPBE)", "signs": "agree"}, "in_rev-vdW-DF2": {"bonded": "C to 3 Ru (×2); C to 1 Ru (×3); O to 1 Ru", "bonds_to_the_slab_Å": {"C1–Ru(s)": [1.97, 2.01, 2.12], "C2–Ru(s)": [2.19], "C7–Ru(s)": [2.45], "C9–Ru(s)": [2.21], "C14–Ru(s)": [2.08, 2.34, 2.36], "O15–Ru(s)": [2.08]}, "own_bonds_Å": {"C1–C2": 1.43, "C2–C3": 1.5, "C2–C7": 1.43, "C7–C9": 1.45, "C9–C10": 1.51, "C9–C14": 1.45, "C14–O15": 1.3}, "bader_charge_e": -1.09, "bader_charges_e": {"C1": -0.48, "C2": -0.05, "C3": 0.03, "C7": -0.09, "C9": -0.09, "C10": 0.04, "C14": 0.45, "O15": -1.02}, "work_function_eV": {"clean": 5.3, "with_it": 4.59}, "d_band_centre_of_the_bonded_atoms_when_clean_eV": -1.46, "largest_move_of_a_slab_atom_Å": 0.17, "wavenumbers_cm-1": "85 135 139 174 195 205 226 255 272 290 357 384 420 445 494 536 575 607 662 829 872 910 961 992 1004 1009 1138 1213 1226 1297 1313 1349 1352 1404 1410 1411 1428 1432 2902 2914 2957 2979 2998 3008 3015", "poses_and_their_eV_above_it_on_the_structures_mesh": [["C to 3 Ru (×2); C to 1 Ru (×3); O to 1 Ru", 0.0], ["C to 3 Ru (×2); C to 1 Ru (×3); O to 1 Ru", 0.25], ["C to 3 Ru (×2); C to 1 Ru (×3); O to 1 Ru", 0.27]], "structure_Å": "C1 0.00 0.00 1.31; C2 -0.99 -0.53 2.19; C3 -1.89 0.31 3.06; H4 -2.03 1.31 2.62; H5 -1.43 0.44 4.05; H6 -2.88 -0.16 3.19; C7 -1.05 -1.96 2.28; H8 -1.93 -2.38 2.78; C9 0.09 -2.86 2.20; C10 0.10 -4.04 3.16; H11 -0.88 -4.55 3.15; H12 0.30 -3.70 4.19; H13 0.88 -4.76 2.88; C14 1.35 -2.36 1.68; O15 2.47 -2.92 2.05; Ru(s) 1.38 -0.93 0.17; Ru(s) -0.01 1.53 0.07; Ru(s) -1.46 -0.94 0.09; Ru(s) -0.06 -3.30 0.04; Ru(s) 2.73 -3.25 0.01"}, "run_times": ["a search for a fragment's poses with the learned potential PET-MAD (79 atoms): 341 s on 16 vCPUs (AMD EPYC).", "relaxations with a learned potential, and not DFT (79 atoms): 18 s on one shared H100.", "rev-vdW-DF2 relaxation of a slab, 5 runs (64 to 79 atoms): 29 to 233 s each on 16 vCPUs (AMD EPYC).", "rev-vdW-DF2 single point on a slab, with a search for lower electronic states, 3 runs (64 to 79 atoms): 18 to 319 s each on 16 vCPUs (AMD EPYC).", "r²SCAN+rVV10 single point on a slab, with a search for lower electronic states, 2 runs (64 to 79 atoms): 115 to 147 s each on 16 vCPUs (AMD EPYC).", "optB88-vdW single point on a slab, with a search for lower electronic states, 2 runs (64 to 79 atoms): 35 to 54 s each on 16 vCPUs (AMD EPYC).", "RPBE single point on a slab, with a search for lower electronic states, 2 runs (64 to 79 atoms): 31 to 48 s each on 16 vCPUs (AMD EPYC).", "rev-vdW-DF2 force constants of an adsorbate by finite differences in the DFT code, 3 runs (79 atoms): 391 to 493 s each on 16 vCPUs (AMD EPYC)."]}